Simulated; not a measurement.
{"formula": "AgAlTe2", "space_group": "I-42d", "property": "the band gap in LAK, TASK, mTASK or HLE17, semilocal stand-ins for a hybrid", "method": {"name": "a meta-GGA made for gaps, starting from the crystal as relaxed in r²SCAN+rVV10", "program": "VASP 6.6.1", "settings": {"functional": "mTASK"}, "run_in": "mTASK", "in_general": "Each meta-GGA is self-consistent on the ground state's structure and magnetic order, without spin–orbit coupling. In our tests against measured gaps, mean errors for s–p semiconductors and wide-gap insulators were: TASK +0.1 and −0.5 eV, mTASK +0.4 and +0.5, LAK −0.2 and −2.4, HLE17 −0.3 and −1.7, and r²SCAN −0.6 and −2.5. All were low for oxides with empty d shells, and TASK averaged −0.7 in oxides and fluorides. VASP gives the levels, and our own scripts find the band edges. Any check in GPAW calls Libxc through a wrapper of our own for LAK and HLE17, and makes some of its PAW files afresh."}, "values": {"band_gap_in_mTASK_in_eV": 2.84, "excess_of_the_least_direct_gap_over_the_band_gap_in_mTASK_in_eV": 0}, "structure": {"cell": {"a": 6.344, "c": 12.019}, "sites": [["Ag", "4a", 0, 0, 0], ["Al", "4b", 0, 0, 0.5], ["Te", "8d", 0.2706, 0.25, 0.125]], "relaxed_in": "r²SCAN+rVV10", "starting_structure": "a measured one from the Crystallography Open Database"}, "notes_on_the_results": {"notes": ["Band gap in mTASK, by VASP, on the structure that r²SCAN+rVV10 gave: 2.84 eV, direct, at Γ.", "Band gap in r²SCAN+rVV10 itself, by our DFT code in the ground state: 1.71 eV, direct, at Γ."]}, "run_times": {"this_calculation": ["VASP, mTASK ground state and band-edge search (8 atoms, 36 k-points): 3.5 min on 16 vCPUs (AMD EPYC)."]}}